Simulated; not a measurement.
{"formula": "InGaAl2Cl8", "space_group": "P-3m1", "property": "Bader charges", "method": {"name": "r²SCAN+rVV10, with Bader's analysis of the density", "program": "our DFT code", "known_error": "In our tests on over 100 crystals, our DFT code's and VASP's mean charges of an element differed by 0.01 e in the median, and by about 0.3 e at most, in perchlorates, where our DFT code's match a calculation with all the electrons."}, "notes": ["A Bader charge is not an oxidation state: in a salt it's usually smaller, and in an alloy it also counts how the atoms share the space.", "Our own script averages the atoms' charges, and gives any maximum of the density on a bond between two like atoms of a non-metal or metalloid to those atoms.", "The remaining notes are on the crystal's structure and ground state.", "The gap of a halide in r²SCAN+rVV10 is typically 25 to 35% too narrow, by our tests."], "structure": {"cell": {"a": 7.05, "c": 9.342}, "sites": [["In", "1a", 0, 0, 0], ["Ga", "1b", 0, 0, 0.5], ["Al", "2d", "1/3", "2/3", 0.1857], ["Cl", "2d", "1/3", "2/3", 0.9585], ["Cl", "6i", 0.1686, 0.8314, 0.2679]], "relaxed_in": "r²SCAN+rVV10", "starting_structure": "a calculated one from the Alexandria database"}, "values": {"mean_charges_e": {"In": 0.85, "Ga": 0.83, "Al": 2.46, "Cl": -0.82}, "mean_basin_volumes_Å3": {"In": 32.0, "Ga": 25.2, "Al": 4.5, "Cl": 34.8}}, "ground_state": {"method": "r²SCAN+rVV10", "program": "our DFT code", "energy_above_hull_meV_per_atom": 76, "magnetic_order": "none"}, "notes_on_the_results": {"notes": ["The basins leave out 14% of the cell, where the density is under 0.001 electrons per bohr³."]}, "run_times": {"this_property": ["Our DFT code, r²SCAN+rVV10 single point with Bader charges (12 atoms, 108 k-points): 46 s on 4 vCPUs (Intel Xeon)."]}}